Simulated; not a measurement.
{"formula": "V5Ge3", "space_group": "I4/mcm", "property": "relaxed structure and ground state", "method": {"name": "HSEsol", "program": "dft", "in_general": "The crystal is relaxed with density functional theory in a plane-wave PAW code, using HSEsol, a hybrid of PBEsol with a quarter of exact exchange at short range, with spin. DFT starts from a learned potential's guess (PET-MAD or PET-OMat) where that lies near the starting structure, and from the starting structure too where the guess goes far. A few collinear magnetic orders are tried wherever a moment survives, and the relaxation keeps the starting symmetry unless such an order lowers it. All this is at 0 K, for perfectly ordered crystals, without zero-point energy, spin–orbit coupling, a Hubbard U or long-range dispersion forces. Here r²SCAN relaxes each crystal first and searches its magnetic orders. HSEsol then relaxes it again on a coarser k-mesh, and its energy is corrected to the usual mesh by the change that r²SCAN shows between the two. In HSE06, where we tested it, that leaves an error of about 2 meV per atom in an insulator, and up to 20 in a metal. Where both functionals give a crystal no moments and a gap of over 0.15 eV, and r²SCAN shows that the coarser mesh displaces its structure, that is corrected in the same way.", "caveats": ["HSEsol keeps HSE06's screening length, which HSE06's authors chose partly by its agreement with 13 solids' measured band gaps."]}, "caution": "Some of these results are doubtful; see the notes after them.", "structure": {"cell": {"a": 9.572, "c": 4.782}, "sites": [["V", "4b", 0, 0.5, 0.25], ["V", "16k", 0.0768, 0.2272, 0], ["Ge", "4a", 0, 0, 0.25], ["Ge", "8h", 0.1643, 0.6643, 0]], "relaxed_in": "HSEsol", "starting_structure": "a calculated one from the Materials Project", "before_relaxation": {"space_group": "I4/mcm", "cell": {"a": 9.576, "c": 4.853}, "sites": [["V", "4b", 0, 0.5, 0.25], ["V", "16k", 0.0749, 0.2286, 0], ["Ge", "4a", 0, 0, 0.25], ["Ge", "8h", 0.1664, 0.6664, 0]]}}, "values": {"volume_Å3_per_atom": 13.69, "density_g_per_cm3": 7.16, "formation_energy_eV_per_atom": -0.562, "band_gap_eV": 0.0, "magnetic_order": "antiferromagnetic", "net_spin_moment_μB_per_formula_unit": 0.0, "largest_atomic_spin_moment_μB": 1.63}, "notes_on_the_results": {"notes": ["Relaxed V₅Ge₃: space group I4/mcm, 16 atoms in the primitive cell, 13.69 Å³ per atom, 7.16 g/cm³", "Neighbours: V1 has 10 V (2 at 2.39 and 8 at 2.96 Å) and 4 Ge at 2.53 Å. V2 has 6 Ge at 2.53 to 2.74 Å and 9 V at 2.65 to 3.25 Å. Ge1 has 2 Ge at 2.39 Å and 8 V at 2.59 Å. Ge2 has 10 V (4 at 2.53, 2 at 2.55 and 4 at 2.74 Å).", "Formation energy: −0.562 eV per atom, from bcc V (space group Im-3m, ferromagnetic in the lowest state that our search found in HSEsol, unlike the real metal) and Ge (space group Fd-3m).", "Magnetism: antiferromagnetic, with no net moment. Spins are opposed in all of the V2–V2 pairs at 2.65 Å and in all at 2.81 Å. The moments within atomic spheres, whose radii are about 0.4 of each atom's shortest bond and so grow with it, are V2 ±1.63 μB. This order is the lowest that a search in r²SCAN found from eight collinear starts. HSEsol didn't give both parallel and opposed spins in states that can be compared, so no energy between orders is given. In r²SCAN itself, the best order with opposed spins lies 20 meV per magnetic atom below parallel spins.", "HSEsol began from r²SCAN's result, and ran on a coarser k-mesh. r²SCAN makes this crystal a metal, unlike HSEsol, so it can't correct the energy for that mesh, which may leave it off by a few meV per atom.", "r²SCAN had relaxed the crystal to 13.85 Å³ per atom.", "Band gap (HSEsol): none, as the valence and conduction bands overlap, by at least 0.06 eV."]}, "run_times": {"this_calculation": ["r²SCAN single point, 11 runs: from 10 s (16 atoms, 45 k-points, spin-polarised) to 4.4 min (32 atoms, 80 k-points, spin-polarised, light settings) on 4 vCPUs, summing to 11 min.", "r²SCAN single point, 2 runs (16 atoms, spin-polarised): 20 s (160 k-points, light settings) and 30 s (648 k-points) on 16 vCPUs.", "r²SCAN relaxation (16 atoms, 160 k-points, 6 steps): 23 s on 4 vCPUs (Intel Xeon Platinum 8488C).", "r²SCAN relaxation (16 atoms, 160 k-points, spin-polarised, 6 steps): 21 s on 16 vCPUs (Intel Xeon).", "HSEsol single point, 2 runs (16 atoms, 81 k-points, spin-polarised): 9.0 to 15 min each on 32 vCPUs.", "HSEsol single point, 2 runs (16 atoms, 81 k-points): 3.7 min and 4.5 min (spin-polarised) on 16 vCPUs.", "HSEsol relaxation (16 atoms, 81 k-points, spin-polarised, 4 steps): 23 min on 32 vCPUs (Intel Xeon).", "r²SCAN single point with band energies (16 atoms, 648 k-points, bands at 166 k-points, spin-polarised): 33 s on 16 vCPUs (AMD EPYC).", "HSEsol single point with band energies (16 atoms, 81 k-points, bands at 7 k-points, spin-polarised): 27 min on 16 vCPUs (Intel Xeon).", "Together these used 36 vCPU-hours."]}}